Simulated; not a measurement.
{"formula": "Cu3P4S3Br3", "space_group": "Pnma", "property": "spin–orbit splittings at the band edges", "method": {"name": "r²SCAN with spin–orbit coupling", "program": "dft", "known_error": "In our tests on 11 semiconductors with no atom heavier than tellurium, r²SCAN's split-off energies were typically 5% under the measured ones (in Carrier and Wei, arXiv:cond-mat/0403409), while its gaps are usually too narrow, and its spin splittings have had only one test against measurement (Sakano et al., arXiv:1205.3005)."}, "notes": ["The bands, and so the gap, were made self-consistent with spin–orbit coupling, with no atom moved.", "The crystal has an inversion, which with time reversal keeps every level twofold, so no band's spins are split.", "Coordinates of k are in the reciprocal axes of the conventional cell.", "The remaining notes are on the crystal's structure and ground state.", "r²SCAN binds monovalent Cu in halides too weakly against divalent Cu and the metal, by 0.3 to 0.5 eV for each Cu atom in our tests against measurement. So it makes the real CuCl, CuBr and CuI unstable, and halides with less Cu too stable.", "r²SCAN puts Cu's and Ag's filled d levels too high, so such a compound's gap is typically 0.6 to 1.1 eV too narrow, and can close."], "structure": {"cell": {"a": 18.899, "b": 9.852, "c": 6.611}, "sites": [["Cu", "4c", 0.1335, 0.25, -0.0224], ["Cu", "8d", 0.1843, 0.0172, 0.4688], ["P", "4c", 0.0232, 0.25, 0.8982], ["P", "4c", 0.3508, 0.25, 0.5622], ["P", "8d", 0.1147, 0.6345, 0.3373], ["S", "4c", 0.4415, 0.25, 0.3818], ["S", "8d", 0.0086, 0.5856, 0.2837], ["Br", "4c", 0.1566, 0.25, 0.3414], ["Br", "8d", 0.1959, 0.0488, 0.836]], "relaxed_in": "r²SCAN", "starting_structure": "a calculated one from the Materials Project"}, "values": {"r²SCAN_gap_without_the_coupling_eV": 1.72, "r²SCAN_gap_with_the_coupling_eV": 1.71, "valence_top_at": "Γ", "conduction_bottom_at": "near k = (0, 0, 0.33)", "valence_spin_splitting_meV": 0, "valence_spin_splitting_coefficient_α_eV_Å": 0, "conduction_spin_splitting_meV": 0, "conduction_spin_splitting_coefficient_α_eV_Å": 0}, "ground_state": {"method": "r²SCAN", "program": "dft", "energy_above_hull_meV_per_atom": 14, "magnetic_order": "none"}, "notes_on_the_results": {"notes": ["Without the coupling, neither edge is a threefold level that lies clear of the other bands, so no split-off energy is given."]}, "run_times": {"this_property": ["r²SCAN+SOC single point with band energies (52 atoms, 8 k-points, with a search for the band edges over many further k-points): 56 s on 16 vCPUs (AMD EPYC)."]}}